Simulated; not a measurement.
{"material": "Ag(111) on V-ended V₂AlC(0001) (211 MAX structure)", "family": "metal films on conducting carbides and nitrides", "design": {"metal": "Ag(111)", "substrate": "V2AlC(0001):V"}, "interface": "Ag(111) on V-ended V₂AlC(0001) (211 MAX structure)", "metal_structure": "fcc", "model": "A clean film on a clean face, at 0 K. It is strained to a common cell with at least six of its atoms to a layer, and never to a smaller one or a multiple of that, even where the two lattices match, so it usually meets the face at many different sites. The work of adhesion is the work to part them, or twice the metal's surface energy if that is less. The contact angle follows from it by the Young–Dupré equation.", "method": "r²SCAN+rVV10 with PAW at 450 eV, in the DFT code. The learned potential PET-MAD searched for the face's reconstruction and the film's placing, and DFT relaxed the lowest that it found, with the ceramic's lower half held and the film's outer layers rigid. There is no dipole correction. Each material's crystal and surface energy, and an insulator's band edges, were calculated once beforehand, and aren't among this design's timed runs.", "check_against_measurements": {"summary": "The work of adhesion was compared with published wetting, mostly read at second hand (Samsonov 1980, Xiao 1996, Nicholas 1998, Frage 2002, and others). Nearly all is of liquid drops, whose works were divided by 0.78, the median ratio of the liquids' measured tensions to the calculated surface energies. Only six pairs on these crystals were scored, too few for a verdict. Changes between Ag, Cu, Co and Ni on TiN were 0.89 J/m² off, against 1.68 for predicting none. The one change of substrate was 2.7 J/m² off, against a single doubtful angle for Co on ZrN, so the least change is supported only for a change of metal. On TiN and TiC, Ag, Cu, Co and Sn came out 0.5 to 1.2 J/m² too high. Pairs that reacted in the laboratory or were disputed were left out, though some are allowed here, such as Co on TiC. The angle was not scored, and the height is unchecked. Those six are all on the rock salt structure. Two that were found later, Cu on Mo₂C and Ag on Ti₂SnC, were missed by 0.1 and 0.2 J/m². The second was calculated to wet fully, so its value is just twice silver's surface energy. The other structures are unchecked, as are films of Sb, Bi and compounds.", "properties": {"work of adhesion": {"bar": "missed, with an error in a change of 1.30 J/m² where at most 0.45 was allowed, on 4 independent changes where 8 were needed", "least_change_taken_as_resolved": "1.5 J/m²"}}}, "warnings": ["This face's ending names its highest atoms, or an ionic crystal's highest cation, which needn't make up its whole outer plane."], "work_of_adhesion_J_per_m2": 2.48, "work_to_part_J_per_m2": 3.17, "work_to_part_before_sides_relax_J_per_m2": 3.24, "work_to_part_by_PET_MAD_J_per_m2": 2.93, "given_back_as_sides_relax_J_per_m2": {"film": 0.04, "ceramic": 0.03}, "contact_angle_degrees": 0, "metal_surface_energy_J_per_m2": 1.24, "ceramic_surface_energy_mean_of_both_faces_J_per_m2": 2.72, "first_layer_above_highest_ceramic_atom_angstrom": 2.41, "first_layer_to_nearest_ceramic_atom": {"Ag–Al": {"least_angstrom": 6.88, "mean_angstrom": 6.9, "film_atoms": 7, "film_atoms_near_the_least": 7, "near_means_within_angstrom": 0.35}, "Ag–V": {"least_angstrom": 2.59, "mean_angstrom": 2.69, "film_atoms": 7, "film_atoms_near_the_least": 7, "near_means_within_angstrom": 0.35}, "Ag–C": {"least_angstrom": 3.51, "mean_angstrom": 3.66, "film_atoms": 7, "film_atoms_near_the_least": 7, "near_means_within_angstrom": 0.35}}, "in_the_top_angstrom_of_a_cell_of_the_bare_face": "1 V", "area_angstrom2": 50.3, "film_principal_strains": [-0.0006, -0.0006], "angle_as_laid_between_film_shortest_in_plane_bond_and_face_shortest_repeat_degrees": 21.8, "k_mesh": [4, 4, 1], "crystals": ["V₂AlC is indexed in P63/mmc, with a = 2.880 Å, c = 13.098 Å, as DFT relaxed it. It started from the Materials Project's entry mp-1025497, which PET-MAD relaxed first."], "structure_relaxed_by_PET_MAD": {"cell_angstrom": [[-5.76, -4.988, 0.0], [1.44, -7.482, 0.0], [0.0, 0.0, 31.602]], "elements": ["Al", "Al", "Al", "Al", "Al", "Al", "Al", "V", "V", "V", "V", "V", "V", "V", "C", "C", "C", "C", "C", "C", "C", "V", "V", "V", "V", "V", "V", "V", "Al", "Al", "Al", "Al", "Al", "Al", "Al", "V", "V", "V", "V", "V", "V", "V", "C", "C", "C", "C", "C", "C", "C", "V", "V", "V", "V", "V", "V", "V", "Ag", "Ag", "Ag", "Ag", "Ag", "Ag", "Ag", "Ag", "Ag", "Ag", "Ag", "Ag", "Ag", "Ag", "Ag", "Ag", "Ag", "Ag", "Ag", "Ag", "Ag", "Ag", "Ag", "Ag", "Ag", "Ag", "Ag", "Ag"], "positions_angstrom": [[-2.879, -8.315, 5.5], [-4.319, -5.821, 5.5], [-1.439, -5.821, 5.5], [-2.879, -3.327, 5.5], [0.001, -3.327, 5.5], [0.001, -8.315, 5.5], [-4.319, -10.809, 5.5], [-1.44, -9.145, 7.651], [-2.88, -6.651, 7.651], [-0.0, -6.651, 7.651], [-1.44, -4.157, 7.651], [-4.32, -9.145, 7.651], [-0.0, -1.663, 7.651], [-4.32, -4.157, 7.651], [-2.88, -9.977, 8.779], [-4.32, -7.482, 8.779], [-1.44, -7.482, 8.779], [-2.88, -4.988, 8.779], [-0.0, -4.988, 8.779], [-1.44, -2.494, 8.779], [-0.0, -0.0, 8.779], [-2.88, -8.314, 9.905], [-4.32, -5.82, 9.905], [-1.44, -5.82, 9.905], [-2.88, -3.326, 9.905], [0.0, -3.326, 9.905], [0.0, -8.314, 9.905], [-4.32, -10.808, 9.905], [-1.44, -9.145, 12.075], [-2.882, -6.646, 12.077], [-0.004, -6.649, 12.076], [-1.439, -4.156, 12.074], [-4.322, -9.148, 12.075], [0.002, -1.662, 12.079], [-4.323, -4.157, 12.078], [-2.883, -8.31, 14.251], [-4.318, -5.814, 14.268], [-1.441, -5.81, 14.262], [-2.877, -3.33, 14.256], [0.009, -3.331, 14.261], [0.007, -8.311, 14.256], [-4.328, -10.814, 14.262], [-2.866, -9.984, 15.37], [-4.316, -7.501, 15.402], [-1.464, -7.479, 15.377], [-2.87, -4.972, 15.42], [0.001, -4.996, 15.425], [-1.433, -2.474, 15.385], [-0.007, 0.003, 15.418], [-1.44, -9.13, 16.495], [-2.911, -6.634, 16.504], [-0.049, -6.685, 16.497], [-1.42, -4.1, 16.492], [-4.276, -9.191, 16.501], [0.027, -1.665, 16.507], [-4.324, -4.15, 16.512], [-4.83, -8.353, 18.958], [-1.686, -4.63, 19.03], [-4.331, -5.608, 18.91], [-1.276, -1.643, 18.919], [-2.444, -10.217, 18.909], [0.72, -6.211, 18.975], [-2.025, -7.417, 18.936], [-3.097, -8.672, 21.325], [-0.003, -4.742, 21.366], [-2.695, -5.835, 21.38], [-5.363, -6.874, 21.357], [-2.27, -2.962, 21.344], [-3.493, -11.517, 21.357], [-0.416, -7.595, 21.337], [-1.448, -8.901, 23.749], [-4.122, -9.97, 23.749], [-1.036, -6.05, 23.749], [-3.71, -7.119, 23.749], [-0.625, -3.2, 23.749], [-3.299, -4.269, 23.749], [-0.214, -0.35, 23.749], [-4.739, -8.426, 26.102], [-1.653, -4.506, 26.102], [-4.328, -5.575, 26.102], [-1.242, -1.656, 26.102], [-2.476, -10.207, 26.102], [0.609, -6.288, 26.102], [-2.065, -7.357, 26.102]]}, "structure_relaxed_by_DFT": {"cell_angstrom": [[-5.76, -4.988, 0.0], [1.44, -7.482, 0.0], [0.0, 0.0, 31.602]], "elements": ["Al", "Al", "Al", "Al", "Al", "Al", "Al", "V", "V", "V", "V", "V", "V", "V", "C", "C", "C", "C", "C", "C", "C", "V", "V", "V", "V", "V", "V", "V", "Al", "Al", "Al", "Al", "Al", "Al", "Al", "V", "V", "V", "V", "V", "V", "V", "C", "C", "C", "C", "C", "C", "C", "V", "V", "V", "V", "V", "V", "V", "Ag", "Ag", "Ag", "Ag", "Ag", "Ag", "Ag", "Ag", "Ag", "Ag", "Ag", "Ag", "Ag", "Ag", "Ag", "Ag", "Ag", "Ag", "Ag", "Ag", "Ag", "Ag", "Ag", "Ag", "Ag", "Ag", "Ag", "Ag"], "positions_angstrom": [[-2.879, -8.315, 5.5], [-4.319, -5.821, 5.5], [-1.439, -5.821, 5.5], [-2.879, -3.327, 5.5], [0.001, -3.327, 5.5], [0.001, -8.315, 5.5], [-4.319, -10.809, 5.5], [-1.44, -9.145, 7.651], [-2.88, -6.651, 7.651], [-0.0, -6.651, 7.651], [-1.44, -4.157, 7.651], [-4.32, -9.145, 7.651], [-0.0, -1.663, 7.651], [-4.32, -4.157, 7.651], [-2.88, -9.977, 8.779], [-4.32, -7.482, 8.779], [-1.44, -7.482, 8.779], [-2.88, -4.988, 8.779], [-0.0, -4.988, 8.779], [-1.44, -2.494, 8.779], [-0.0, -0.0, 8.779], [-2.88, -8.314, 9.905], [-4.32, -5.82, 9.905], [-1.44, -5.82, 9.905], [-2.88, -3.326, 9.905], [0.0, -3.326, 9.905], [0.0, -8.314, 9.905], [-4.32, -10.808, 9.905], [-1.438, -9.144, 12.058], [-2.881, -6.645, 12.061], [-0.003, -6.648, 12.06], [-1.437, -4.156, 12.059], [-4.322, -9.148, 12.059], [0.003, -1.663, 12.062], [-4.322, -4.157, 12.062], [-2.886, -8.312, 14.217], [-4.321, -5.815, 14.232], [-1.442, -5.81, 14.232], [-2.876, -3.327, 14.222], [0.006, -3.331, 14.23], [0.004, -8.312, 14.222], [-4.33, -10.814, 14.229], [-2.868, -9.982, 15.334], [-4.314, -7.5, 15.37], [-1.462, -7.481, 15.341], [-2.874, -4.973, 15.384], [-0.001, -4.996, 15.396], [-1.435, -2.478, 15.354], [-0.01, 0.001, 15.385], [-1.444, -9.129, 16.438], [-2.906, -6.639, 16.447], [-0.047, -6.687, 16.447], [-1.427, -4.109, 16.44], [-4.278, -9.188, 16.447], [0.024, -1.668, 16.451], [-4.326, -4.145, 16.453], [-4.819, -8.367, 18.888], [-1.682, -4.618, 18.968], [-4.323, -5.618, 18.807], [-1.275, -1.66, 18.836], [-2.457, -10.212, 18.815], [0.714, -6.223, 18.908], [-2.007, -7.412, 18.846], [-3.09, -8.68, 21.218], [0.005, -4.748, 21.28], [-2.694, -5.853, 21.271], [-5.363, -6.874, 21.251], [-2.267, -2.962, 21.239], [-3.47, -11.526, 21.245], [-0.407, -7.595, 21.238], [-1.454, -8.901, 23.599], [-4.129, -9.97, 23.599], [-1.043, -6.051, 23.599], [-3.717, -7.12, 23.599], [-0.632, -3.2, 23.599], [-3.306, -4.269, 23.599], [-0.22, -0.35, 23.599], [-4.746, -8.426, 25.952], [-1.66, -4.507, 25.952], [-4.334, -5.576, 25.952], [-1.249, -1.656, 25.952], [-2.483, -10.208, 25.952], [0.603, -6.288, 25.952], [-2.072, -7.357, 25.952]]}, "work_of_adhesion_is_capped": "The calculated work to part is larger than the metal's own work of cohesion, so the work of adhesion is the latter. The work to part is the interface's, and a margin of under about 0.1 J/m² doesn't settle which would break first.", "run_times": ["search of a film's placings with PET-MAD (84 atoms): 33 s on 16 vCPUs (AMD EPYC).", "r²SCAN+rVV10 relaxation of a slab, 5 runs (28 to 84 atoms): 36 to 256 s each on 16 vCPUs (AMD EPYC, Intel Xeon)."]}